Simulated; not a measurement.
{"formula": "NiPdO3", "space_group": "C2/c", "property": "a calculation that gave no result", "of": {"calculation": "magnetocrystalline anisotropy", "settings": {"functional": "r2SCAN", "self-consistent": false}}, "method": {"name": "magnetocrystalline anisotropy, for the crystal as relaxed in r²SCAN+U (U = 2.4 eV on Ni)", "program": "dft"}, "notes": ["The remaining notes are on the crystal's structure and ground state.", "In our tests on oxides of divalent Mn or Ni, the gap in r²SCAN with a U was mostly too narrow, by up to 1.8 eV.", "r²SCAN+U can choose the wrong magnetic order, or give one to a crystal that really has none."], "caution": "The crystal's structure or ground state is in some doubt; see the notes after the results.", "structure": {"cell": {"a": 9.799, "b": 8.723, "c": 5.277, "beta": 94.16}, "sites": [["Ni", "8f", 0.19, 0.0986, 0.2922], ["Pd", "4e", 0, 0.4116, 0.25], ["Pd", "4e", 0, 0.7672, 0.25], ["O", "8f", 0.1057, 0.2539, 0.0851], ["O", "8f", 0.1077, 0.4152, 0.5942], ["O", "8f", 0.134, 0.0889, 0.6284]], "relaxed_in": "r²SCAN+U (U = 2.4 eV on Ni)", "starting_structure": "a calculated one from the Alexandria database"}, "ground_state": {"method": "r²SCAN+U", "program": "dft", "energy_above_hull_meV_per_atom": 151, "magnetic_order": "antiferromagnetic"}, "notes_on_the_results": {"notes": ["The anisotropy is not settled, since the spins' response to spin–orbit coupling comes out unstable. An unstable response may be the method's fault, or the calculated collinear order may be no minimum.", "The remaining notes are on the crystal's structure and ground state.", "The crystal lies 151 meV per atom above another structure of this formula, one built by analogy with a form of NiVO₃, in space group R-3."]}, "run_times": {"this_calculation": ["r²SCAN single point with force-theorem magnetic anisotropy, stopped by an error, 3 runs (20 atoms, 75 k-points, spin-polarised): 79 s to 3.5 min each on 16 vCPUs (Intel Xeon), summing to 6.5 min."]}}